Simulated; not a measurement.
{"series": "Ions by the loss of Br from CrOₙBr, in the gas", "what_changes": "the number of O ligands, n", "about": "These values are gathered from the members' own records, and the series may have further members that aren't given here. A pair of members is compared in the methods that have both. The methods disagree on it if two put it in opposite orders, each by more than any stated margin, and it's otherwise too close to tell if one is within that margin. Signs are counted likewise. A percentage is null where the mean size is within the margin. Agreement between methods doesn't show that they're right.", "quantities": [{"quantity": "the threshold at 0 K of dissociative attachment, with the electron on what is lost, in eV", "methods_and_checks": ["A threshold is the least energy that an electron has to bring for the parts at rest, with no barrier or resonance calculated, and a negative one means that the step gives out energy. Single points in PySCF, in a triple-zeta basis with diffuse functions (quadruple zeta for CCSD(T)), on ωB97X-D3(BJ) structures, with a shared spin–orbit shift and, unless the value is vertical, zero-point energy. A member may never have been made. Each ion has the lowest form that any start reached. Other isomers weren't searched for, and may lie lower. Thresholds of attachment aren't checked against measurements."], "members": [{"member": "e⁻ + CrBr → Cr + Br⁻", "ωB97M-V": 0.04, "PBE0-D3(BJ)": -0.05, "r²SCAN-D4": -0.05, "B2GP-PLYP-D3(BJ)": 0.09, "CCSD(T)": 0.05}, {"member": "e⁻ + CrOBr → CrO + Br⁻", "note": "In the reference determinant of B2GP-PLYP-D3(BJ), CrOBr is a mixture of spins (⟨S²⟩ is 4.23, against 3.75 for a pure quartet), which makes B2GP-PLYP-D3(BJ) less sure. In the reference determinant of B2GP-PLYP-D3(BJ), CrO is a mixture of spins (⟨S²⟩ is 6.56, against 6.00 for a pure quintet), which makes B2GP-PLYP-D3(BJ) less sure.", "ωB97M-V": 0.42, "PBE0-D3(BJ)": 0.39, "r²SCAN-D4": 0.47, "B2GP-PLYP-D3(BJ)": 0.58, "CCSD(T)": 0.6}, {"member": "e⁻ + CrO2Br → CrO2 + Br⁻", "note": "In the reference determinant of CCSD(T), CrO2Br is a mixture of spins (⟨S²⟩ is 1.23, against 0.75 for a pure doublet), which makes CCSD(T) and B2GP-PLYP-D3(BJ) less sure. In the reference determinant of B2GP-PLYP-D3(BJ), CrO2 is a mixture of spins (⟨S²⟩ is 2.19, against 2.00 for a pure triplet), which makes B2GP-PLYP-D3(BJ) less sure.", "ωB97M-V": -0.47, "PBE0-D3(BJ)": -0.33, "r²SCAN-D4": 0.17, "B2GP-PLYP-D3(BJ)": 0.28, "CCSD(T)": -0.19}], "agreement": {"margin": 0.05, "all methods": {"on_each_member's_sign": {"agree": 1, "disagree": 1, "too_close_to_tell": 1}, "on_each_pair's_order": {"agree": 2, "disagree": 1}}, "PBE0-D3(BJ) against ωB97M-V": {"on_each_member's_sign": {"agree": 2, "disagree": 0, "too_close_to_tell": 1}, "on_each_pair's_order": {"agree": 3, "disagree": 0}, "mean_difference": 0.00667, "mean_absolute_difference_as_percent_of_the_mean_size": 28.0, "mean_absolute_difference_in_changes_between_members_as_percent_of_their_mean_size": 25.8}, "r²SCAN-D4 against ωB97M-V": {"on_each_member's_sign": {"agree": 1, "disagree": 1, "too_close_to_tell": 1}, "on_each_pair's_order": {"agree": 2, "disagree": 1}, "mean_difference": 0.2, "mean_absolute_difference_as_percent_of_the_mean_size": 83.9, "mean_absolute_difference_in_changes_between_members_as_percent_of_their_mean_size": 82.0}, "B2GP-PLYP-D3(BJ) against ωB97M-V": {"on_each_member's_sign": {"agree": 1, "disagree": 1, "too_close_to_tell": 1}, "on_each_pair's_order": {"agree": 2, "disagree": 1}, "mean_difference": 0.32, "mean_absolute_difference_as_percent_of_the_mean_size": 103.2, "mean_absolute_difference_in_changes_between_members_as_percent_of_their_mean_size": 78.7}, "CCSD(T) against ωB97M-V": {"on_each_member's_sign": {"agree": 2, "disagree": 0, "too_close_to_tell": 1}, "on_each_pair's_order": {"agree": 3, "disagree": 0}, "mean_difference": 0.157, "mean_absolute_difference_as_percent_of_the_mean_size": 50.5, "mean_absolute_difference_in_changes_between_members_as_percent_of_their_mean_size": 30.3}}}, {"quantity": "the threshold at 0 K of dissociative ionisation, in eV", "methods_and_checks": ["A threshold is the least energy that an electron has to bring for the parts at rest, with no barrier or resonance calculated, and a negative one means that the step gives out energy. Single points in PySCF, in a triple-zeta basis with diffuse functions (quadruple zeta for CCSD(T)), on ωB97X-D3(BJ) structures, with a shared spin–orbit shift and, unless the value is vertical, zero-point energy. A member may never have been made. Each ion has the lowest form that any start reached. Other isomers weren't searched for, and may lie lower. The check that follows covers only the members that are marked as within it. On 16 measured thresholds of dissociative ionisation (of halomethanes, three hydrides and three carbonyls), ωB97M-V is off by a mean of 0.25 eV (2.1%), which passes the limit of 3% that was set beforehand, as do its trends."], "members": [{"member": "e⁻ + CrBr → Cr⁺ + Br + 2 e⁻", "note": "The spin–orbit shift, which is only rough for a transition metal's ions, is 0.15 eV for this value.", "ωB97M-V": 10.04, "PBE0-D3(BJ)": 10.28, "r²SCAN-D4": 10.64, "B2GP-PLYP-D3(BJ)": 10.09, "CCSD(T)": 10.09}, {"member": "e⁻ + CrOBr → CrO⁺ + Br + 2 e⁻", "note": "In the reference determinant of B2GP-PLYP-D3(BJ), CrOBr is a mixture of spins (⟨S²⟩ is 4.23, against 3.75 for a pure quartet), which makes B2GP-PLYP-D3(BJ) less sure. In the reference determinant of CCSD(T), CrO⁺ is a mixture of spins (⟨S²⟩ is 4.21, against 3.75 for a pure quartet), which makes CCSD(T) and B2GP-PLYP-D3(BJ) less sure.", "ωB97M-V": 11.66, "PBE0-D3(BJ)": 11.88, "r²SCAN-D4": 12.22, "B2GP-PLYP-D3(BJ)": 12.04, "CCSD(T)": 11.98}, {"member": "e⁻ + CrO2Br → CrO2⁺ + Br + 2 e⁻", "note": "In the reference determinant of CCSD(T), CrO2Br is a mixture of spins (⟨S²⟩ is 1.23, against 0.75 for a pure doublet), which makes CCSD(T) and B2GP-PLYP-D3(BJ) less sure.", "ωB97M-V": 12.63, "PBE0-D3(BJ)": 12.83, "r²SCAN-D4": 13.0, "B2GP-PLYP-D3(BJ)": 12.19, "CCSD(T)": 12.45}], "agreement": {"margin": 0.05, "all methods": {"on_each_member's_sign": {"agree": 3, "disagree": 0}, "on_each_pair's_order": {"agree": 3, "disagree": 0}}, "PBE0-D3(BJ) against ωB97M-V": {"on_each_member's_sign": {"agree": 3, "disagree": 0}, "on_each_pair's_order": {"agree": 3, "disagree": 0}, "mean_difference": 0.22, "mean_absolute_difference_as_percent_of_the_mean_size": 1.9, "mean_absolute_difference_in_changes_between_members_as_percent_of_their_mean_size": 1.5}, "r²SCAN-D4 against ωB97M-V": {"on_each_member's_sign": {"agree": 3, "disagree": 0}, "on_each_pair's_order": {"agree": 3, "disagree": 0}, "mean_difference": 0.51, "mean_absolute_difference_as_percent_of_the_mean_size": 4.5, "mean_absolute_difference_in_changes_between_members_as_percent_of_their_mean_size": 8.9}, "B2GP-PLYP-D3(BJ) against ωB97M-V": {"on_each_member's_sign": {"agree": 3, "disagree": 0}, "on_each_pair's_order": {"agree": 3, "disagree": 0}, "mean_difference": -0.00333, "mean_absolute_difference_as_percent_of_the_mean_size": 2.5, "mean_absolute_difference_in_changes_between_members_as_percent_of_their_mean_size": 31.7}, "CCSD(T) against ωB97M-V": {"on_each_member's_sign": {"agree": 3, "disagree": 0}, "on_each_pair's_order": {"agree": 3, "disagree": 0}, "mean_difference": 0.0633, "mean_absolute_difference_as_percent_of_the_mean_size": 1.6, "mean_absolute_difference_in_changes_between_members_as_percent_of_their_mean_size": 19.3}}}, {"quantity": "the threshold at 0 K of dissociative attachment, with the electron on what remains, in eV", "methods_and_checks": ["A threshold is the least energy that an electron has to bring for the parts at rest, with no barrier or resonance calculated, and a negative one means that the step gives out energy. Single points in PySCF, in a triple-zeta basis with diffuse functions (quadruple zeta for CCSD(T)), on ωB97X-D3(BJ) structures, with a shared spin–orbit shift and, unless the value is vertical, zero-point energy. A member may never have been made. Each ion has the lowest form that any start reached. Other isomers weren't searched for, and may lie lower. Thresholds of attachment aren't checked against measurements."], "members": [{"member": "e⁻ + CrBr → Cr⁻ + Br", "note": "The spin–orbit shift, which is only rough for a transition metal's ions, is 0.15 eV for this value.", "ωB97M-V": 2.71, "PBE0-D3(BJ)": 2.89, "r²SCAN-D4": 2.95, "B2GP-PLYP-D3(BJ)": 2.86, "CCSD(T)": 2.68}, {"member": "e⁻ + CrOBr → CrO⁻ + Br", "note": "The methods disagree on the spin of CrO⁻: the quartet is lower in ωB97M-V, by up to 0.02 eV. The relaxed CrO⁻ is taken as the sextet in every method. In the reference determinant of B2GP-PLYP-D3(BJ), CrOBr is a mixture of spins (⟨S²⟩ is 4.23, against 3.75 for a pure quartet), which makes B2GP-PLYP-D3(BJ) less sure.", "ωB97M-V": 2.48, "PBE0-D3(BJ)": 2.49, "r²SCAN-D4": 2.54, "B2GP-PLYP-D3(BJ)": 2.34, "CCSD(T)": 2.71}, {"member": "e⁻ + CrO2Br → CrO2⁻ + Br", "note": "ωB97M-V is 0.36 eV from CCSD(T) for this value, so the main value is unsure. CCSD(T) is unsure, since its triples move it by 0.72 eV for this value. Its own record has more doubts.", "ωB97M-V": 0.27, "PBE0-D3(BJ)": 0.42, "r²SCAN-D4": 0.98, "B2GP-PLYP-D3(BJ)": 1.32, "CCSD(T)": 0.63}], "agreement": {"margin": 0.05, "all methods": {"on_each_member's_sign": {"agree": 3, "disagree": 0}, "on_each_pair's_order": {"agree": 2, "disagree": 0, "too_close_to_tell": 1}}, "PBE0-D3(BJ) against ωB97M-V": {"on_each_member's_sign": {"agree": 3, "disagree": 0}, "on_each_pair's_order": {"agree": 3, "disagree": 0}, "mean_difference": 0.113, "mean_absolute_difference_as_percent_of_the_mean_size": 6.2, "mean_absolute_difference_in_changes_between_members_as_percent_of_their_mean_size": 7.0}, "r²SCAN-D4 against ωB97M-V": {"on_each_member's_sign": {"agree": 3, "disagree": 0}, "on_each_pair's_order": {"agree": 3, "disagree": 0}, "mean_difference": 0.337, "mean_absolute_difference_as_percent_of_the_mean_size": 18.5, "mean_absolute_difference_in_changes_between_members_as_percent_of_their_mean_size": 26.6}, "B2GP-PLYP-D3(BJ) against ωB97M-V": {"on_each_member's_sign": {"agree": 3, "disagree": 0}, "on_each_pair's_order": {"agree": 3, "disagree": 0}, "mean_difference": 0.353, "mean_absolute_difference_as_percent_of_the_mean_size": 24.5, "mean_absolute_difference_in_changes_between_members_as_percent_of_their_mean_size": 48.8}, "CCSD(T) against ωB97M-V": {"on_each_member's_sign": {"agree": 3, "disagree": 0}, "on_each_pair's_order": {"agree": 2, "disagree": 0, "too_close_to_tell": 1}, "mean_difference": 0.187, "mean_absolute_difference_as_percent_of_the_mean_size": 11.4, "mean_absolute_difference_in_changes_between_members_as_percent_of_their_mean_size": 16.0}}}]}